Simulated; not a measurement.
{"formula": "CaLaGa4", "space_group": "Immm", "property": "optical response and colour of a metal", "method": {"name": "r²SCAN", "program": "dft", "known_error": "In our tests on 21 metals, its reflectance near 633 nm missed the measured one by 4 percentage points in the median, but by 19 to 28 in copper, TiN and AuAl₂, and in an earlier test by 38 in VN."}, "notes": ["The spectrum is that of independent particles, without local fields or spin–orbit coupling. The free electrons' damping isn't calculated, but taken as 0.1 eV. The transitions between bands are smeared by 0.1 eV, and their lifetimes, which would smooth peaks and dips, are left out.", "A reflectance is a flat surface's at normal incidence, and the colour is that of its mirror reflection in daylight. They and ε are means over polarisations. The film is free-standing and has that mean ε, and the sunlight is AM1.5G. The sphere is far smaller than the wavelength, and a value for a range is a mean over photon energy. The dip is the lowest clear local minimum from 390 to 750 nm, and its place is only rough.", "r²SCAN misplaces the f levels of La, so the transitions from or to them are unreliable.", "The lowest plasmon is taken as the first energy at which ε₁ rises through zero with an ε₂ under 2, or under 5 if that zero is sharp. The strongest peak of energy loss can lie far higher. Over 8 eV ε₁ often grazes zero, so the plasmon can be many eV wide, and another zero could have counted. Its energy hasn't been tested against measurement."], "structure": {"cell": {"a": 4.284, "b": 7.334, "c": 8.991}, "sites": [["Ca", "2a", 0, 0, 0], ["La", "2c", 0.5, 0.5, 0], ["Ga", "8l", 0, 0.3314, 0.2417]], "relaxed_in": "r²SCAN", "starting_structure": "a calculated one from the Alexandria database"}, "values": {"unscreened_plasma_energy_of_free_electrons_eV": 2.71, "least_unscreened_plasma_energy_over_polarisations_eV": 1.88, "polarisation_of_plasmon_and_onset": "along a", "lowest_plasmon_eV": 13.01, "interband_onset_eV": null, "reflectance_percent": {"450 nm": 46, "550 nm": 45, "633 nm": 50, "650 nm": 52}, "permittivity_at_633_nm": {"ε1": -1.3, "ε2": 16}, "dip_in_reflectance": {"wavelength_nm": 490, "reflectance_percent": 42}, "interband_ε2": {"0.5 eV": 21, "0.75 eV": 38, "1 eV": 30, "1.25 eV": 28, "1.5 eV": 23, "2 eV": 15, "3 eV": 14, "5 eV": 8.6}, "plasmonic_quality_−ε1/ε2_at_633_nm": 0.08, "colour_CIELAB": {"L*": 73, "a*": 5, "b*": 0, "C*": 5}, "sunlight_absorbed_by_an_opaque_piece_percent": 48, "daylight_through_a_10_nm_film_percent": 33, "width_of_hyperbolic_range_eV": 0.04, "absorption_of_a_small_sphere_in_water_um2_per_um3": {"400 to 700 nm": 16, "700 to 1350 nm": 5.3}, "mean_interband_ε2_from_800_to_2500_nm": 29}, "ground_state": {"method": "r²SCAN", "program": "dft", "energy_above_hull_meV_per_atom": 17, "magnetic_order": "none"}, "notes_on_the_results": {"notes": ["The free electrons' plasma energy is 2.71 eV (3.4 along a, 2.7 along b and 1.9 along c). The plasmon is given for light polarised along a, where the crystal conducts best. That polarisation's ε₁ first rises through zero at 0.63 eV, but with an ε₂ of 24 that is too damped to count as a plasmon. The lowest zero that is sharp, or has little loss, is the plasmon at 13.01 eV.", "Up to 8 eV, the mean ε₂ of the transitions between bands has local peaks of 37 at 0.8 eV and 15 at 2.8 eV. For light polarised along a, the ε₂ of the transitions between bands is already over 1 at 0.3 eV, the lowest energy that is looked at, so no onset is given. A clear window, in which it stays under 1 just above the plasmon, is looked for only where the plasmon lies under 5 eV.", "At 633 nm, by axis, ε is −3.3 + 20i along a, −2.6 + 17i along b and 1.9 + 11i along c. Depending on the polarisation, it reflects 57% along a, 54% along b and 40% along c, a contrast of 17 points.", "The absorption of a small sphere of it in water has no strong, clear peak between 0.5 and 5 eV, but rises to 61 μm² per μm³ by 5 eV. The sphere's plasmon needs ε₁ near −3.5 and a small ε₂.", "From 2.79 eV to 4.84 eV, ε₁ is negative for one polarisation and positive for another, and that is the widest of several such stretches. But to count as hyperbolic it has to be larger in size than ε₂ in both, and no such range is 0.05 eV wide. Within that stretch it comes nearest at 4.05 eV, where ε is −3.2 + 11i along a, 1.5 + 9.4i along b and 3.0 + 10i along c."]}, "run_times": {"this_property": ["r²SCAN single point with independent-particle optics (6 atoms, 432 k-points, 216-point k-mesh for the optics, 95 bands, k·p interpolation between the k-points): 68 s on 4 vCPUs (AMD EPYC)."]}}